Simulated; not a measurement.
{"material": "amorphous SiO₂/largely crystalline HfO₂ with an oxide layer of 75% Ti and 25% Mg", "family": "dipole layers between amorphous silica and largely crystalline hafnia", "design": {"dopant": "Mg", "codopant": "Ti", "share": 75}, "added_cations_1e14_per_cm2": {"Mg": 1.81, "Ti": 5.44}, "method": "Learned potentials made this structure. NEP89 quenched the two films, and PET-MAD relaxed them, and then, with every mass set to 25 u, melted the middle of the stack at 5000 K, held it at 3200 K for 4.5 ps, cooled it to 1400 K in 9 ps and then to 100 K, and relaxed it. r²SCAN at 500 eV (PAW, Γ point, dipole correction) then relaxed it for up to 12 steps, towards 0.12 eV/Å. Atoms tagged 0 stayed where the potentials put them, and those tagged 2 moved as one body. The undoped stacks' and crystalline oxides' values were calculated beforehand in the DFT code, with the same PAW files. A threshold shift is the vacuum step of a blank, which is the same stack with a layer of HfO₂, less this stack's.", "check_against_measurements": "This method missed its check: for six elements, differences between mean shifts were 0.32 V off, where 0.25 was allowed and predicting no change gives 0.44. That supports a large change's direction, and not its size. The other quantities are unchecked. Measured with Ti alone, in other stacks: about +0.25 V for 1 nm of its oxide (Maeng et al., Applied Physics Letters 96, 082905, 2010).", "limits": "There is no silicon channel, gate metal or fixed charge, and the layer was put at the interface by hand. The potentials have no explicit long-range electrostatics. PET-MAD's energies favour large dipoles more than r²SCAN's do, so it probably exaggerates differences between layers. The slab's free faces can set its gap. The melt's height is fixed by an assumed volume for each oxide, which the added thickness mostly repeats.", "note": "This is one small glass. Its step scatters from glass to glass by 0.6 to 1.2 V, depending on the layer, so only the mean of many is a prediction. A state's shares are as the DFT code divides it among the atoms, and another division would give other shares.", "zero_of_the_shifts": "The blank only adds HfO₂ to HfO₂, which should shift nothing, yet its vacuum step lies 0.26 ± 0.05 V from that of the stack with no layer, for an unknown cause. So the zero of these shifts is unsure by about that much, and those from the blank were mostly more negative than the measured ones. This layer's mean shift is negative from the blank and positive from the stack with no layer, so the calculation doesn't show which way it moves a threshold.", "threshold_shift_of_all_cells_V": {"mean": -0.209, "standard_error": 0.064, "cells": 125, "mean_from_the_stack_with_no_layer": 0.057}, "r2SCAN": {"vacuum_step_hafnia_less_silica_eV": -0.645, "slab_gap_eV": 3.161, "highest_filled_state_shares": {"O": 0.95, "Si": 0.0, "Hf": 0.05, "Mg": 0.0, "Ti": 0.0}, "lowest_empty_state_shares": {"O": 0.2, "Si": 0.01, "Hf": 0.01, "Mg": 0.0, "Ti": 0.78}, "threshold_shift_V": -0.743, "largest_force_left_eV_per_angstrom": 0.093, "dopants": {"Mg": {"effective_coordination_number": 4.26, "oxygen_bond_angstrom": 2.044, "share_of_its_oxygens_on_Si": 0.5, "share_of_its_oxygens_on_Hf": 0.4}, "Ti": {"effective_coordination_number": 4.46, "oxygen_bond_angstrom": 1.872, "share_of_its_oxygens_on_Si": 0.17, "share_of_its_oxygens_on_Hf": 0.71}}, "Si_O_Si_bridges": 43, "oxygens_on_one_Si": 10, "O_O_bonds": 0}, "structure_from_the_learned_potentials": {"cell_angstrom": [10.5, 10.5, 29.0], "elements": "O O O Si O O Si Si O O O O O O Si O O Si Si O O O Si O O Si Si Si Si O O O Si Si O O O O O O O O O Si O Si O O O O O O Si Si Si O Si O Si O Si O O Si O Si Si O O O O O O O Hf O O O Hf O O O Hf O O O O Hf Hf Hf O Hf Hf Hf O Hf Hf O Hf O Hf Hf O O O Hf Hf O O O O O Hf O O O Hf O O O Hf Hf O Hf O Hf Hf O O O O O O O O O Hf O O O O O O O O Mg O Ti O Ti O O O O O O Ti O O Mg O O Ti O Ti Ti", "tags": "0010101110110011100001100000111101010111100011001100110001111111000011002121222112111212221121211121112122122111121222122221211111122211222212121111111111111111111111", "positions_angstrom": [[1.993, 1.491, 9.079], [4.124, 2.274, 7.682], [2.282, 8.829, 12.289], [9.264, 4.665, 6.158], [8.64, 9.373, 10.59], [5.684, 2.677, 5.651], [4.732, 9.435, 9.674], [3.995, 3.466, 11.64], [7.928, 1.232, 9.999], [8.797, 4.752, 7.713], [7.245, 8.442, 12.701], [0.627, 5.865, 10.064], [2.145, 7.383, 8.142], [10.11, 0.345, 8.835], [6.736, 4.658, 11.149], [0.119, 10.117, 12.373], [3.45, 3.316, 10.114], [0.971, 0.713, 8.072], [4.201, 2.12, 6.077], [4.209, 0.537, 5.714], [8.827, 8.846, 6.168], [6.684, 0.299, 11.884], [8.66, 10.471, 9.376], [0.707, 1.694, 6.789], [6.186, 9.282, 6.147], [2.077, 8.446, 6.91], [9.853, 7.606, 6.478], [4.667, 9.713, 6.535], [5.092, 0.549, 12.041], [4.542, 7.406, 12.713], [7.108, 3.146, 11.666], [6.699, 4.622, 9.492], [0.854, 7.152, 9.107], [8.368, 2.369, 11.036], [7.365, 2.613, 7.782], [5.128, 4.693, 11.612], [4.688, 10.034, 8.124], [3.765, 8.204, 10.19], [0.013, 7.364, 12.273], [0.839, 8.472, 10.143], [4.574, 2.063, 12.337], [10.065, 7.369, 8.104], [2.804, 2.816, 5.504], [7.881, 3.848, 8.699], [4.36, 0.196, 10.634], [8.224, 10.299, 15.833], [1.689, 9.894, 7.514], [1.978, 3.761, 7.78], [0.275, 4.801, 12.587], [7.581, 5.779, 11.818], [3.549, 8.567, 6.234], [7.71, 10.076, 8.171], [3.332, 7.73, 11.704], [0.839, 5.99, 11.695], [2.926, 2.761, 8.649], [8.186, 3.61, 5.485], [1.425, 3.113, 6.395], [6.184, 8.891, 10.157], [9.966, 0.759, 13.344], [9.148, 10.388, 14.455], [7.196, 9.319, 11.367], [9.248, 1.76, 12.239], [4.77, 10.14, 13.33], [0.748, 8.792, 11.746], [9.304, 6.249, 5.741], [7.235, 2.443, 6.159], [7.643, 9.903, 6.56], [7.726, 0.898, 5.869], [8.95, 3.429, 9.912], [3.191, 3.979, 12.934], [0.268, 4.088, 5.825], [0.856, 7.983, 5.926], [8.288, 4.868, 23.462], [9.486, 8.544, 19.737], [1.744, 3.115, 23.086], [6.234, 2.912, 18.471], [8.286, 1.368, 23.458], [0.272, 10.116, 21.701], [9.659, 8.365, 21.988], [4.101, 3.983, 17.374], [6.436, 10.393, 18.284], [0.27, 3.117, 21.699], [5.574, 8.475, 18.35], [1.728, 8.228, 19.262], [9.489, 4.828, 19.786], [2.995, 10.123, 21.503], [4.172, 8.423, 19.871], [1.744, 10.116, 23.089], [1.745, 6.614, 23.082], [6.995, 6.615, 23.09], [4.287, 8.488, 15.284], [2.819, 10.17, 19.359], [4.411, 8.368, 21.985], [0.229, 8.529, 17.891], [3.039, 8.368, 23.455], [8.15, 10.079, 19.336], [8.204, 6.747, 19.35], [6.046, 6.752, 14.551], [6.991, 3.115, 23.087], [0.577, 4.776, 15.86], [8.018, 3.315, 19.362], [10.394, 4.701, 17.801], [0.596, 1.366, 23.515], [6.933, 8.375, 19.834], [3.039, 4.865, 23.453], [9.658, 1.366, 21.987], [7.01, 3.139, 15.823], [5.847, 8.369, 23.515], [5.52, 3.114, 21.697], [1.452, 8.159, 16.39], [8.843, 1.416, 19.703], [1.129, 10.434, 18.106], [5.048, 1.411, 17.922], [2.997, 6.617, 21.499], [2.44, 6.34, 11.744], [5.523, 6.617, 21.7], [4.406, 1.365, 21.987], [0.598, 4.868, 23.512], [9.712, 6.687, 17.915], [8.246, 10.116, 21.504], [6.994, 10.116, 23.087], [9.656, 4.866, 21.988], [8.289, 8.366, 23.46], [4.596, 5.457, 13.739], [0.598, 8.363, 23.513], [3.006, 6.6, 19.369], [10.387, 3.777, 14.278], [6.938, 5.165, 19.418], [0.742, 2.868, 17.734], [3.024, 1.529, 18.036], [7.166, 7.414, 17.595], [8.245, 6.616, 21.504], [0.273, 6.615, 21.693], [5.846, 4.866, 23.512], [8.999, 9.683, 17.229], [8.665, 3.678, 17.51], [4.41, 4.866, 21.983], [5.845, 1.365, 23.513], [2.992, 3.111, 21.5], [3.037, 1.367, 23.463], [4.363, 0.951, 19.882], [8.242, 3.119, 21.503], [1.858, 5.461, 18.141], [5.525, 10.117, 21.694], [2.304, 0.292, 15.539], [4.076, 2.468, 14.542], [4.254, 5.003, 19.861], [5.658, 8.669, 14.134], [5.589, 3.886, 14.417], [1.655, 1.549, 16.938], [2.448, 2.895, 15.659], [6.995, 9.247, 15.409], [8.727, 6.518, 14.948], [3.288, 5.601, 15.199], [4.546, 6.68, 17.981], [6.603, 5.013, 16.652], [2.579, 4.554, 16.448], [3.948, 9.684, 17.665], [5.287, 1.82, 15.988], [8.489, 6.921, 13.023], [7.839, 1.303, 16.193], [0.376, 1.844, 14.127], [2.868, 9.243, 16.098], [8.511, 3.584, 14.584], [7.291, 6.573, 15.898], [5.326, 4.901, 18.318]]}, "structure_after_r2SCAN": {"cell_angstrom": [10.5, 10.5, 29.0], "elements": "O O O Si O O Si Si O O O O O O Si O O Si Si O O O Si O O Si Si Si Si O O O Si Si O O O O O O O O O Si O Si O O O O O O Si Si Si O Si O Si O Si O O Si O Si Si O O O O O O O Hf O O O Hf O O O Hf O O O O Hf Hf Hf O Hf Hf Hf O Hf Hf O Hf O Hf Hf O O O Hf Hf O O O O O Hf O O O Hf O O O Hf Hf O Hf O Hf Hf O O O O O O O O O Hf O O O O O O O O Mg O Ti O Ti O O O O O O Ti O O Mg O O Ti O Ti Ti", "tags": "0010101110110011100001100000111101010111100011001100110001111111000011002121222112111212221121211121112122122111121222122221211111122211222212121111111111111111111111", "positions_angstrom": [[1.993, 1.491, 9.079], [4.124, 2.274, 7.682], [2.216, 8.901, 12.266], [9.264, 4.665, 6.158], [8.601, 9.402, 10.582], [5.684, 2.677, 5.651], [4.698, 9.502, 9.657], [4.009, 3.548, 11.547], [7.964, 1.279, 10.007], [8.797, 4.752, 7.713], [7.174, 8.509, 12.669], [0.65, 5.862, 10.051], [2.145, 7.383, 8.142], [10.11, 0.345, 8.835], [6.733, 4.723, 11.098], [0.056, 10.15, 12.352], [3.458, 3.383, 10.046], [0.971, 0.713, 8.072], [4.201, 2.12, 6.077], [4.209, 0.537, 5.714], [8.827, 8.846, 6.168], [6.666, 0.376, 11.84], [8.654, 10.5, 9.372], [0.707, 1.694, 6.789], [6.186, 9.282, 6.147], [2.077, 8.446, 6.91], [9.853, 7.606, 6.478], [4.667, 9.713, 6.535], [5.076, 0.659, 11.946], [4.533, 7.556, 12.535], [7.123, 3.219, 11.637], [6.69, 4.631, 9.448], [0.854, 7.152, 9.107], [8.393, 2.437, 11.031], [7.365, 2.613, 7.782], [5.112, 4.792, 11.494], [4.688, 10.034, 8.124], [3.663, 8.325, 10.114], [-0.006, 7.368, 12.244], [0.8, 8.478, 10.13], [4.615, 2.179, 12.236], [10.065, 7.369, 8.104], [2.804, 2.816, 5.504], [7.881, 3.848, 8.699], [4.357, 0.318, 10.537], [7.958, 10.476, 15.602], [1.689, 9.894, 7.514], [1.978, 3.761, 7.78], [0.329, 4.776, 12.524], [7.577, 5.868, 11.714], [3.549, 8.567, 6.234], [7.71, 10.076, 8.171], [3.263, 7.847, 11.617], [0.848, 6.006, 11.676], [2.926, 2.761, 8.649], [8.186, 3.61, 5.485], [1.425, 3.113, 6.395], [6.125, 8.931, 10.161], [9.863, 0.768, 13.325], [8.884, 10.37, 14.246], [7.15, 9.378, 11.343], [9.322, 1.876, 12.226], [4.642, 10.235, 13.171], [0.684, 8.819, 11.727], [9.304, 6.249, 5.741], [7.235, 2.443, 6.159], [7.643, 9.903, 6.56], [7.726, 0.898, 5.869], [8.97, 3.471, 9.896], [3.134, 4.035, 12.788], [0.268, 4.088, 5.825], [0.856, 7.983, 5.926], [7.993, 5.196, 23.11], [9.222, 8.837, 19.398], [1.449, 3.443, 22.734], [5.964, 3.194, 18.214], [7.991, 1.696, 23.105], [-0.022, 10.444, 21.348], [9.364, 8.693, 21.635], [3.843, 4.198, 17.049], [6.161, 10.725, 17.982], [-0.024, 3.445, 21.346], [5.318, 8.793, 18.008], [1.469, 8.52, 18.834], [9.229, 5.142, 19.452], [2.7, 10.451, 21.15], [3.894, 8.75, 19.512], [1.45, 10.444, 22.736], [1.45, 6.942, 22.729], [6.7, 6.943, 22.737], [4.109, 8.598, 15.115], [2.526, 10.498, 18.982], [4.116, 8.696, 21.632], [-0.016, 8.782, 17.483], [2.744, 8.696, 23.102], [7.881, 10.385, 19.01], [7.947, 7.055, 19.034], [5.894, 6.894, 14.39], [6.696, 3.443, 22.734], [0.381, 5.18, 15.602], [7.743, 3.609, 19.05], [10.158, 4.999, 17.503], [0.301, 1.694, 23.162], [6.655, 8.692, 19.507], [2.744, 5.193, 23.1], [9.364, 1.694, 21.634], [6.92, 3.371, 15.541], [5.553, 8.697, 23.162], [5.226, 3.442, 21.344], [1.167, 8.581, 15.922], [8.595, 1.721, 19.38], [0.852, 10.714, 17.646], [4.741, 1.744, 17.6], [2.702, 6.945, 21.146], [2.444, 6.414, 11.723], [5.228, 6.945, 21.347], [4.111, 1.693, 21.634], [0.303, 5.196, 23.16], [9.454, 6.964, 17.568], [7.952, 10.444, 21.151], [6.699, 10.444, 22.734], [9.362, 5.194, 21.635], [7.994, 8.694, 23.108], [4.476, 5.628, 13.536], [0.303, 8.691, 23.16], [2.772, 6.917, 19.032], [10.446, 3.796, 14.231], [6.671, 5.465, 19.111], [0.42, 3.11, 17.205], [2.7, 1.831, 17.617], [6.907, 7.675, 17.33], [7.95, 6.944, 21.152], [-0.022, 6.943, 21.34], [5.552, 5.194, 23.159], [8.726, 9.913, 16.981], [8.431, 3.947, 17.213], [4.115, 5.194, 21.63], [5.55, 1.693, 23.16], [2.697, 3.439, 21.147], [2.742, 1.695, 23.11], [4.019, 1.286, 19.527], [7.948, 3.447, 21.15], [1.617, 5.719, 17.858], [5.23, 10.445, 21.341], [2.468, 0.676, 15.129], [3.822, 2.606, 14.341], [3.973, 5.299, 19.516], [5.507, 8.776, 13.977], [5.503, 4.108, 14.193], [1.332, 1.76, 16.487], [2.065, 3.273, 15.204], [6.701, 9.458, 15.278], [8.601, 6.771, 14.828], [3.103, 5.885, 14.919], [4.309, 6.954, 17.662], [6.389, 5.208, 16.421], [2.35, 4.864, 16.148], [3.687, 9.992, 17.334], [5.135, 2.075, 15.703], [8.458, 7.017, 12.919], [7.662, 1.511, 15.861], [0.177, 1.736, 14.334], [2.705, 9.546, 15.718], [8.526, 3.776, 14.41], [7.134, 6.754, 15.72], [5.081, 5.164, 18.006]]}, "run_times": ["melt and quench of 2 cells with the learned potential PET-MAD, 64 runs (166 atoms): 2,293 to 5,733 s each on 4 vCPUs (AMD EPYC, Intel Xeon).", "r²SCAN relaxation, 127 runs (166 atoms): 90 to 1,188 s each on 16 vCPUs (AMD EPYC, Intel Xeon).", "HSE06 single point, 4 runs (166 atoms): 429 to 590 s each on 16 vCPUs (AMD EPYC)."]}